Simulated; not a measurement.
{"formula": "Cu6ZnIn", "space_group": "P-6m2", "property": "optical response and colour of a metal", "method": {"name": "r²SCAN", "program": "dft", "known_error": "In our tests on 21 metals, its reflectance near 633 nm missed the measured one by 4 percentage points in the median, but by 19 to 28 in copper, TiN and AuAl₂, and in an earlier test by 38 in VN."}, "notes": ["The spectrum is that of independent particles, without local fields or spin–orbit coupling. The free electrons' damping isn't calculated, but taken as 0.1 eV. The transitions between bands are smeared by 0.1 eV, and their lifetimes, which would smooth peaks and dips, are left out.", "A reflectance is a flat surface's at normal incidence, and the colour is that of its mirror reflection in daylight. They and ε are means over polarisations. The film is free-standing and has that mean ε, and the sunlight is AM1.5G. The sphere is far smaller than the wavelength, and a value for a range is a mean over photon energy. The dip is the lowest clear local minimum from 390 to 750 nm, and its place is only rough.", "r²SCAN puts the filled d bands of Cu too high, so any transitions from them begin too low, in a true metal by some tenths of an eV.", "The lowest plasmon is taken as the first energy at which ε₁ rises through zero with an ε₂ under 2, or under 5 if that zero is sharp. The strongest peak of energy loss can lie far higher. Over 8 eV ε₁ often grazes zero, so the plasmon can be many eV wide, and another zero could have counted. Its energy hasn't been tested against measurement."], "structure": {"cell": {"a": 5.274, "c": 4.276}, "sites": [["Cu", "3j", 0.5082, 0.4918, 0], ["Cu", "3k", 0.832, 0.168, 0.5], ["Zn", "1a", 0, 0, 0], ["In", "1d", "1/3", "2/3", 0.5]], "relaxed_in": "r²SCAN", "starting_structure": "a calculated one from the Open Quantum Materials Database"}, "values": {"unscreened_plasma_energy_of_free_electrons_eV": 7.96, "least_unscreened_plasma_energy_over_polarisations_eV": 7.41, "polarisation_of_plasmon_and_onset": "along c", "lowest_plasmon_eV": 12.14, "interband_onset_eV": null, "reflectance_percent": {"450 nm": 51, "550 nm": 75, "633 nm": 88, "650 nm": 89}, "permittivity_at_633_nm": {"ε1": -17, "ε2": 5.3}, "dip_in_reflectance": {"wavelength_nm": 400, "reflectance_percent": 41}, "interband_ε2": {"0.5 eV": 32, "0.75 eV": 18, "1 eV": 31, "1.25 eV": 26, "1.5 eV": 11, "2 eV": 4.3, "3 eV": 6.8, "5 eV": 6.2}, "plasmonic_quality_−ε1/ε2_at_633_nm": 3.2, "colour_CIELAB": {"L*": 90, "a*": 3, "b*": 21, "C*": 21}, "sunlight_absorbed_by_an_opaque_piece_percent": 20, "daylight_through_a_10_nm_film_percent": 46, "width_of_hyperbolic_range_eV": 0.0, "absorption_of_a_small_sphere_in_water_um2_per_um3": {"400 to 700 nm": 28, "700 to 1350 nm": 1.4}, "mean_interband_ε2_from_800_to_2500_nm": 23}, "ground_state": {"method": "r²SCAN", "program": "dft", "energy_above_hull_meV_per_atom": 35, "magnetic_order": "none"}, "notes_on_the_results": {"notes": ["The free electrons' plasma energy is 7.96 eV (7.4 across c and 9.0 along c). The plasmon is given for light polarised along c, where the crystal conducts best. With the transitions between bands, the lowest plasmon lies at 12.14 eV, where that polarisation's ε₁ rises through zero and ε₂, with the free electrons' part, is 1.3.", "Up to 8 eV, the mean ε₂ of the transitions between bands has local peaks of 32 at 1.1 eV and 9.0 at 3.5 eV. For light polarised along c, the ε₂ of the transitions between bands is already over 1 at 0.3 eV, the lowest energy that is looked at, so no onset is given. But it falls under 1 higher up. Counting only energies below 5 eV, it stays there longest from 1.45 eV, and that stretch ends at 1.99 eV. A clear window, in which it stays under 1 just above the plasmon, is looked for only where the plasmon lies under 5 eV.", "At 633 nm, depending on the polarisation, it reflects 86% across c and 93% along c, a contrast of 7 points.", "Between 0.5 and 5 eV, a small sphere of it in water absorbs with its most prominent peak at 2.90 eV, where its cross-section for each volume is 46 μm² per μm³ and ε is −2.9 + 5.9i for the polarisation that absorbs most. By 5 eV that cross-section has risen further, to 86. The sphere's plasmon needs ε₁ near −3.5 and a small ε₂.", "The remaining notes are on the crystal's structure and ground state.", "Another structure of this formula, one from Alexandria in space group Pmm2, lies 7 meV per atom below the crystal."]}, "run_times": {"this_property": ["r²SCAN single point with independent-particle optics (8 atoms, 640 k-points, 106 bands, k·p interpolation between the k-points): 2.0 min on 4 vCPUs (Intel Xeon)."]}}